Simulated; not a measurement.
{"formula": "Sc5Zn24", "space_group": "I-43m", "property": "electric field gradients and quadrupole couplings", "method": {"name": "r²SCAN", "program": "dft", "known_error": "In our tests on 74 crystals, 83 quadrupole couplings of various elements lay typically 10% from the measured ones, and within 25% four times in five, though small ones can be far off."}, "notes": ["The gradients are for atoms at rest. Vzz is the tensor's principal value of largest size. A coupling is the size of eQVzz/h, for the isotope's tabulated quadrupole moment Q (Stone, IAEA, INDC(NDS)-0833, 2021). A site's number counts its element's sites in the structure's order."], "caution": "Some of these results are doubtful; see the notes after them.", "values": {"sites": {"Sc1": {"Vzz_1e21_V_per_m2": 0.0}, "Sc2": {"Vzz_1e21_V_per_m2": 0.47, "asymmetry": 0.0, "Vzz_axis": "along ⟨111⟩", "isotope": "45Sc", "quadrupole_coupling_size_MHz": 2.49, "highest_NQR_line_MHz": 0.534}, "Zn1": {"Vzz_1e21_V_per_m2": -4.18, "asymmetry": 0.14, "isotope": "67Zn", "quadrupole_coupling_size_MHz": 12.3, "highest_NQR_line_MHz": 3.68}, "Zn2": {"Vzz_1e21_V_per_m2": -3.57, "asymmetry": 0.23, "isotope": "67Zn", "quadrupole_coupling_size_MHz": 10.5, "highest_NQR_line_MHz": 3.12}}}, "structure": {"cell": {"a": 9.645}, "sites": [["Sc", "2a", 0, 0, 0], ["Sc", "8c", 0.1917, 0.1917, 0.1917], ["Zn", "24g", 0.0891, 0.0891, 0.7179], ["Zn", "24g", 0.1473, 0.1473, 0.4728]], "relaxed_in": "r²SCAN", "starting_structure": "a calculated one from the Alexandria database"}, "ground_state": {"method": "r²SCAN", "program": "dft", "energy_above_hull_meV_per_atom": 34, "magnetic_order": "none"}, "notes_on_the_results": {"notes": ["At Sc2, a coarser mesh of k-points changes the gradient by 19%.", "At Zn1 and Zn2, a coarser mesh of k-points may change the gradient by up to a quarter, or by 0.04 × 10²¹ V/m² where it is small."]}, "run_times": {"this_property": ["r²SCAN single point with electric field gradients (29 atoms, 6×6×6 k-mesh): 44 s on 16 vCPUs (Intel Xeon).", "r²SCAN single point with electric field gradients (29 atoms, 5×5×5 k-mesh): 82 s on 4 vCPUs (Intel Xeon).", "Together these used 17 vCPU-minutes."]}}